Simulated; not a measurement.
{"formula": "Ni(CH3O2N2)2·2H2O", "space_group": "C2/c", "property": "orbital make-up of the electronic states", "method": {"name": "r²SCAN+U+rVV10 (U = 2.4 eV on Ni), with Löwdin's projections of the states", "program": "our DFT code", "known_error": "In our tests on eleven compounds of Cr to Ni, VASP's U, which acts on other orbitals than our DFT code's, gave the d states 1 to 9 points more of the valence edge, in one made the lowest empty state another band's, and moved the d states' centre up by up to 0.4 eV and the anion's p down by up to 0.6 in the five where those were compared, while another choice of orbitals often changes a share by 10 to 60% of itself."}, "notes": ["Our DFT code projects the states on free atoms' orbitals, made orthogonal by Löwdin's method, and our own script averages over energy, so counts and shares are approximate.", "A shell's centre is the mean energy of the middle 80% of its filled states, over all its element's atoms, and its marks are the means around their 10% and 90% points. Its count includes its share of the bonds, so a formally empty shell has one too.", "What a shell has below the lowest energy that is counted, as in the 2s bands of N, O and F, is left out, so its count can be short.", "Energies are from the valence-band top, and states are counted down to −12 eV. A shell may have gaps between its marks, so its centre is a mean and needn't be a level. Weight in a distant band can pull a mark far out, and the centre too.", "The U lowers the filled states of the shell that it acts on and raises the empty ones, so these figures depend on its size.", "The shares of the highest filled and the lowest empty state are means over any states that are degenerate with them. Those within 0.3 eV can differ, since a flatter band nearby can outweigh that state.", "The rest of the states lies in shells that aren't named, such as most elements' outer s, or in no orbital, as between the atoms. Most metals' empty p shells aren't projected on, so their neighbours' counts and shares take in part of that weight.", "The remaining notes are on the crystal's structure and ground state.", "In our tests on oxides of divalent Mn or Ni, the gap in r²SCAN with a U was mostly too narrow, by up to 1.8 eV.", "r²SCAN+U+rVV10 can choose the wrong magnetic order, or give one to a crystal that really has none."], "caution": "The crystal's structure or ground state is in some doubt; see the notes after the results.", "structure": {"cell": {"a": 11.631, "b": 6.724, "c": 10.286, "beta": 110.17}, "sites": [["Ni", "4a", 0, 0, 0], ["C", "8f", 0.2486, 0.0248, 0.0347], ["O", "8f", 0.053, 0.2651, 0.6112], ["O", "8f", 0.146, 0.4895, 0.975], ["O", "8f", 0.1494, 0.026, 0.4407], ["N", "8f", 0.1286, 0.1493, 0.1647], ["N", "8f", 0.2438, 0.0966, 0.157], ["H", "8f", 0.023, 0.3417, 0.9024], ["H", "8f", 0.0962, 0.3451, 0.5608], ["H", "8f", 0.1199, 0.3002, 0.1564], ["H", "8f", 0.1292, 0.1069, 0.2609], ["H", "8f", 0.1806, 0.3339, 0.7769]], "relaxed_in": "r²SCAN+U+rVV10 (U = 2.4 eV on Ni)", "starting_structure": "a calculated one from the Materials Project"}, "values": {"filled_shells": {"Ni 3d": {"electrons_per_atom": 8.2, "centre_eV": -2.23, "lower_mark_eV": -4.9, "upper_mark_eV": -0.7}, "C 2p": {"electrons_per_atom": 1.5, "centre_eV": -6.1, "lower_mark_eV": -8.5, "upper_mark_eV": -4.5}, "O 2p": {"electrons_per_atom": 4.9, "centre_eV": -3.78, "lower_mark_eV": -7.9, "upper_mark_eV": -1.1}, "N 2p": {"electrons_per_atom": 3.8, "centre_eV": -5.4, "lower_mark_eV": -9.2, "upper_mark_eV": -0.8}, "H 1s": {"electrons_per_atom": 0.4, "centre_eV": -7.46, "lower_mark_eV": -9.4, "upper_mark_eV": -3.0}}, "shares_within_0.3_eV_of_the_valence_band_top_percent": {"O 2p": 34, "N 2p": 31, "Ni 3d": 27, "H 1s": 1, "C 2p": 1, "the rest": 6}, "shares_within_0.3_eV_of_the_conduction_band_bottom_percent": {"Ni 3d": 82, "O 2p": 7, "N 2p": 4, "H 1s": 1, "C 2p": 1, "the rest": 5}, "shares_of_the_highest_filled_state_percent": {"N 2p": 35, "O 2p": 30, "Ni 3d": 27, "H 1s": 2, "C 2p": 1, "the rest": 6}, "shares_of_the_lowest_empty_state_percent": {"Ni 3d": 81, "O 2p": 8, "H 1s": 3, "N 2p": 1, "C 2p": 1, "the rest": 6}}, "ground_state": {"method": "r²SCAN+U+rVV10", "program": "our DFT code", "energy_above_hull_meV_per_atom": 93, "magnetic_order": "antiferromagnetic", "kind_of_order_is_decided_in_this_method": false}, "notes_on_the_results": {"notes": ["The remaining notes are on the crystal's structure and ground state.", "The magnetic order is undecided, since the lowest states are too close to rank with confidence.", "The gap depends on the order: in r²SCAN+U+rVV10 and on the same k-points, another state, with a net moment of 2.0 μB per formula unit, has a gap that is 0.14 eV narrower."]}, "run_times": {"this_property": ["Our DFT code, r²SCAN+U+rVV10 single point with density of states (46 atoms, 75 k-points, 600-point k-mesh for the density of states, spin-polarised): 3.0 min on 16 vCPUs (AMD EPYC)."]}}